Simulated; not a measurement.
{"molecule": "SnCl3(O2CH)", "what": "The cross section and rate for the ionisation of trichloro(formato)tin by electrons, with its polarisability, in the gas", "formula": "CHCl3O2Sn", "ligands": {"O2CH": "formato"}, "about": "Each species is calculated as one molecule in vacuum, in its lowest form found. Molecules are chosen to fill series, and some have never been made.", "series": ["The ions of MCl3(O2CH), in the gas", "The ions of SnCl3X, in the gas"], "method": {"structure": "The lowest form found of the neutral, a singlet, from starts that the learned potential OrbMol-v2 proposed. It was relaxed in ωB97X-D3(BJ), in PySCF.", "cross_section": "The binary-encounter-Bethe (BEB) model of Kim and Rudd (Phys. Rev. A 50, 3954), a formula with no fitted constant, on the binding and kinetic energies of Hartree–Fock orbitals from PySCF 2.15.1. Those are in def2-TZVP. The level with the largest share (92%) of the orbital that ωB97X-D3(BJ)'s ion lacks is moved to ωB97M-V's vertical ionisation energy, as is any that lies above that, and the others keep Hartree–Fock's energies, which are often too deep. The rates depend strongly on those levels, so they're rougher than the peak. It's the total over all the ions that a collision gives, but leaves out excitation followed by autoionisation. Orbitals of like energies are listed together. Atoms beyond Ne have that basis uncontracted, and SBKJC core potentials, after Huo and Kim (Chem. Phys. Lett. 319, 576). Ionisation from those cores is left out.", "on_G₀W₀'s_levels": "The same sum, on ωB97X-D3(BJ)'s orbitals in that basis, with their binding energies from PySCF's G₀W₀ (density-fitted, by analytic continuation), and with no level moved. Each estimates a band of the photoelectron spectrum, without spin–orbit coupling, though beyond about 20 eV a real band often breaks up into satellites. Levels that DFT puts deeper than 40 eV only keep DFT's energies, and are marked so. A level's make-up is Löwdin's, in the free atoms' orbitals.", "dipole_and_polarisability": "ωB97M-V without its VV10 term, in PySCF, with all electrons in x2c-TZVPPall and diffuse functions. The polarisability is the electronic part alone, from the dipole in small static fields."}, "checks_against_measurements": ["On 13 measured peak cross sections of main-group molecules (etchants, CO2 and halides of Si, Ga, Ge and Sn), BEB on Hartree–Fock's levels is off by a mean of 1.54 Å² (20.6%), and it misses the limits that were set beforehand (20% in values, 50% in their differences, and 85% of those with the right sign). Its mean signed error is -9.8%, and its largest is 3.71 Å². Its differences between related molecules are 38% off, and 10 of the 11 that are clearly not zero have the right sign. On those 13, BEB on G₀W₀'s levels is off by 22.7%, and misses the limits too. On 7 more (alcohols, oxides of nitrogen and C2H2), which are too few to judge, the two are off by 12.5% and 20.6%, or 16.1% and 19.5% with a rough value for SiMe4.", "The rates, and the cross sections away from the peak, aren't checked.", "On 240 measured photoelectron bands up to 20 eV, of 50 small closed-shell molecules with no metal (matched in order), G₀W₀ is off by a mean of 0.24 eV (1.6%) and at most 1.0 eV, which passes the limit of 3% that was set beforehand. On 58 measured first bands of closed shells, many with heavy atoms, G₀W₀ is off by a mean of 0.15 eV (1.3%) and at most 0.5 eV, which passes the limit of 3% that was set beforehand. Radicals' aren't checked.", "On 16 measured polarisabilities (of hydrides, halides, three metallocenes and OsO4), ωB97M-V is off by a mean of 0.31 Å³ (3.6%), which passes the limit of 6% that was set beforehand, as do its trends. It had no case like this one, so this counts as unchecked."], "vertical_ionisation_energy_eV": {"ωB97M-V": 11.71, "PBE0-D3(BJ)": 11.24, "r²SCAN-D4": 10.86, "B2GP-PLYP-D3(BJ)": 11.7, "CCSD(T)": 11.76}, "Hartree–Fock_orbitals_[binding_eV,kinetic_eV,electrons]": [[12.7, 24.1, 2, "moved to the ionisation energy"], [12.8, 24.0, 2], [13.1, 24.5, 4], [13.3, 27.0, 4], [13.9, 38.8, 2], [14.4, 57.8, 2], [14.8, 22.5, 2], [15.0, 45.5, 2], [15.4, 41.2, 2], [18.3, 24.0, 2], [18.5, 46.3, 2], [19.7, 59.3, 2], [20.9, 57.2, 2], [24.4, 46.7, 2], [29.6, 14.6, 4], [30.4, 13.3, 2], [37.8, 77.7, 2], [41.2, 67.2, 2], [311.2, 436.1, 2], [561.2, 794.5, 4]], "BEB_cross_section_Å²": {"12 eV": 0.0296, "15 eV": 1.18, "20 eV": 4.65, "30 eV": 9.83, "50 eV": 14.4, "70 eV": 15.6, "100 eV": 15.3, "200 eV": 12.3, "500 eV": 7.3, "1000 eV": 4.44}, "its_peak": {"eV": 78, "Å²": 15.6}, "BEB_rate_coefficient_for_Maxwellian_electrons_m³_per_s": {"kT = 2 eV": {"value": 1.6e-16, "with_the_methods'_highest_and_lowest_ionisation_energies": [1.6e-16, 1.9e-16]}, "kT = 3 eV": {"value": 1.9e-15, "with_the_methods'_highest_and_lowest_ionisation_energies": [1.9e-15, 2.1e-15]}, "kT = 5 eV": {"value": 1.6e-14, "with_the_methods'_highest_and_lowest_ionisation_energies": [1.6e-14, 1.7e-14]}, "kT = 10 eV": {"value": 9.5e-14, "with_the_methods'_highest_and_lowest_ionisation_energies": [9.5e-14, 9.8e-14]}}, "on_G₀W₀'s_levels": {"G₀W₀_levels_[binding_eV,kinetic_eV,electrons,make-up]": [[12.0, 24.4, 4, "99% Cl 3p"], [12.3, 35.4, 2, "71% Cl 3p, 24% O 2p"], [12.4, 23.8, 2, "99% Cl 3p"], [12.5, 30.1, 4, "84% Cl 3p"], [12.7, 48.1, 2, "55% O 2p, 43% Cl 3p"], [13.1, 57.1, 2, "83% O 2p"], [13.8, 33.3, 2, "63% Cl 3p, 23% O 2p"], [14.1, 22.4, 2, "80% Cl 3p"], [14.2, 37.6, 2, "36% O 2p, 34% Cl 3p"], [16.8, 45.5, 2, "60% O 2p, 34% C 2p"], [17.1, 31.3, 2, "34% Cl 3p, 20% O 2p"], [17.7, 52.0, 2, "54% O 2p"], [18.4, 59.8, 2, "59% O 2p"], [21.9, 44.3, 2, "26% O 2p, 21% C 2p"], [25.2, 14.7, 4, "88% Cl 3s"], [25.9, 13.2, 2, "80% Cl 3s"], [31.9, 79.1, 2, "68% O 2s, 26% C 2p"], [35.1, 67.4, 2, "54% O 2s, 23% C 2s"], [284.5, 435.5, 2, "99% C 1s", "DFT's"], [524.7, 793.8, 4, "100% O 1s", "DFT's"]], "BEB_cross_section_Å²": {"12 eV": 0.00627, "15 eV": 1.88, "20 eV": 5.88, "30 eV": 11.7, "50 eV": 16.6, "70 eV": 17.7, "100 eV": 17.3, "200 eV": 13.8, "500 eV": 8.08, "1000 eV": 4.89}, "its_peak": {"eV": 76, "Å²": 17.7}, "BEB_rate_coefficient_for_Maxwellian_electrons_m³_per_s": {"kT = 2 eV": 2.3e-16, "kT = 3 eV": 2.5e-15, "kT = 5 eV": 2e-14, "kT = 10 eV": 1.1e-13}, "agreement": "Its first level, at 11.93 eV, is 2% above ωB97M-V's vertical ionisation energy without its spin–orbit shift. Its peak is 13% above that on Hartree–Fock's levels, and its rate at kT = 3 eV is 36% above theirs."}, "in_ωB97M-V": {"dipole_moment_D": 2.74, "mean_polarisability_Å³": 14.1}, "atoms_in_ωB97X-D3(BJ)_Å": "Sn 0.000 0.000 0.000; Cl 0.439 -2.088 -0.798; Cl -0.937 1.484 -1.452; Cl 2.068 0.882 0.449; O -0.659 0.107 1.974; C -1.826 -0.385 1.746; O -2.128 -0.713 0.592; H -2.513 -0.495 2.590", "run_times": ["ωB97X-D3(BJ) relaxations of a neutral species, with its vibrations, and its single points in four functionals and with spin–orbit coupling, and its ions at that structure, its Hartree–Fock orbitals and its dipole in small fields, in PySCF (8 atoms): 908 s on 8 vCPUs (AMD EPYC).", "ωB97X-D3(BJ) single points of a neutral and its cation, with the neutral's Hartree–Fock orbitals and G0W0 levels, in PySCF (8 atoms): 151 s on 8 vCPUs (AMD EPYC)."]}